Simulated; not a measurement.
{"formula": "CaCuP2O7", "space_group": "P2_1/c", "property": "the electronic and static permittivities, Born charges and optical vibrations at Γ", "method": {"name": "the dielectric response, starting from the crystal as relaxed in r²SCAN+D4", "program": "our DFT code", "run_in": "r²SCAN+D4, with HSE06's ε∞", "as_run": ["Our DFT code calculated the vibrations at Γ and the Born charges in r²SCAN+D4, from the forces and the Berry phases with atoms moved, for the relaxed crystal, in its magnetic order. Perturbation theory here doesn't take that functional with spin, so the electronic permittivity is HSE06's, on the same structure. In our tests HSE06's electronic permittivity was 5% below the measured one in MnO, and 7 to 25% below PBEsol+U's in four oxides."], "by_quantity": ["birefringence: HSE06, on the structure from r²SCAN+D4, of the electrons alone, at long wavelengths; in size", "electronic permittivity: HSE06, on the structure from r²SCAN+D4", "refractive index: HSE06, on the structure from r²SCAN+D4, of the electrons alone, at long wavelengths"], "in_general": "Perturbation theory gives the electronic permittivity and, except in most magnets, the Born charges. Where it can't take the ground state's functional, another stands in. Harmonic vibrations give the ions' part. Against measurements, r²SCAN's electronic permittivity was typically 5% off (HSE06's 2%), at worst 31% high or 66% low, and the top frequency 3%. Across 120 crystals, r²SCAN's static permittivity was typically 4% off below 20, and 21% above. Our DFT code gives the electrons' response and force constants. A repeat uses VASP. Our own scripts take slopes where runs give only forces or Berry phases, impose symmetry and sum rules, find the modes, and apply Gonze and Lee's formulas."}, "notes": ["Our DFT code calculated the vibrations at Γ and the Born charges in r²SCAN+D4, from the forces and the Berry phases with atoms moved, for the relaxed crystal, in its magnetic order. Perturbation theory here doesn't take that functional with spin, so the electronic permittivity is HSE06's, on the same structure. In our tests HSE06's electronic permittivity was 5% below the measured one in MnO, and 7 to 25% below PBEsol+U's in four oxides."], "values": {"electronic_permittivity": "2.85 (in HSE06, on the structure from r²SCAN+D4)", "static_permittivity": 7.6, "refractive_index": "1.689 (in HSE06, on the structure from r²SCAN+D4)", "birefringence": "0.059 (in HSE06, on the structure from r²SCAN+D4)", "lowest_optical_vibration_at_Γ_in_cm⁻¹": "79 (in r²SCAN+D4)", "highest_vibration_at_Γ_without_the_longitudinal_shift_in_cm⁻¹": "1206 (in r²SCAN+D4)", "highest_vibration_at_Γ_with_the_longitudinal_shift_in_cm⁻¹": 1223}, "structure": {"cell": {"a": 5.209, "b": 8.007, "c": 13.195, "beta": 111.97}, "sites": [["Ca", "4e", 0.0108, 0.1779, 0.2231], ["Cu", "4e", 0.316, 0.6397, 0.611], ["P", "4e", 0.3265, 0.2007, 0.0142], ["P", "4e", 0.4079, 0.0277, 0.6629], ["O", "4e", 0.1164, 0.1818, 0.9002], ["O", "4e", 0.1735, 0.0429, 0.7034], ["O", "4e", 0.2514, 0.1026, 0.0995], ["O", "4e", 0.3071, 0.1055, 0.5431], ["O", "4e", 0.3329, 0.6243, 0.7668], ["O", "4e", 0.3712, 0.6652, 0.4708], ["O", "4e", 0.4979, 0.6497, 0.154]], "relaxed_in": "r²SCAN+D4", "starting_structure": "a measured one from the Crystallography Open Database"}, "notes_on_the_results": {"notes": ["Electronic permittivity ε∞, with the ions held: 2.92 along b, and from 2.72 to 2.91 in the plane of a and c, with a mean of 2.85. Well below the gap and above the vibrations, the mean gives a refractive index of 1.689, and the birefringence is 0.059.", "Born charges in e, as means over directions, with their range over an element's sites: Ca +2.57, Cu +2.05, P +3.62 to +3.69, O −1.84 to −1.63.", "Static permittivity, with the ions free and the cell held: 7.83 along b, and from 7.06 to 7.76 in the plane of a and c, with a mean of 7.55. Of the 4.70 that the ions add to the mean, 0.88 comes from the vibration at 186 cm⁻¹ (kinetic energy 58% Ca and 30% O). The lowest vibration that adds 0.1 or more is at 117 cm⁻¹ (44% Ca, 42% O and 11% Cu), and adds 0.22. The polar vibrations' mean frequency, weighted by what each adds and taken over inverse squares, is 216 cm⁻¹.", "Optical vibrations at Γ, without the longitudinal shift, run from 79 to 1206 cm⁻¹, and number 129. The lowest one's kinetic energy is 38% O, 25% Cu, 19% Ca and 18% P, and the highest one's 57% O and 43% P. With the field that a long polar wave brings, the highest frequency in any direction is 1223 cm⁻¹.", "For comparison, the crystal was relaxed again and calculated wholly in PBEsol, with a U of 7 eV on Cu, without dispersion forces. Its volume there is 1.4% larger. That gives a mean electronic permittivity of 3.25 and a static one of 8.43, with the lowest vibration at 78 cm⁻¹."]}, "run_times": {"this_calculation": ["Our DFT code, r²SCAN+D4 finite-difference Γ-point phonons with their ground state (44 atoms, 30 k-points, spin-polarised): 95 min on 16 vCPUs (AMD EPYC).", "Our DFT code, r²SCAN+D4 single point with Berry-phase polarisation, 67 runs (44 atoms, 72 k-points, spin-polarised): 3.7 to 14 min each on 16 vCPUs, summing to 7.1 h.", "Our DFT code, HSE06 single point (44 atoms, 12 k-points, spin-polarised): 71 s on 16 vCPUs (AMD EPYC).", "Our DFT code, HSE06 DFPT permittivity and Born charges with their ground state (44 atoms, 12 k-points, spin-polarised): 25 min on 32 vCPUs (AMD EPYC).", "Our DFT code, PBEsol+U single point, 3 runs (44 atoms, spin-polarised): from 12 s (24 k-points) to 60 s (72 k-points) on 16 vCPUs, summing to 87 s.", "Our DFT code, PBEsol+U search for the lowest filling of the orbitals (44 atoms, 6 k-points, spin-polarised, light settings): 25 s on 4 vCPUs (AMD EPYC).", "Our DFT code, PBEsol+U relaxation (44 atoms, 24 k-points, spin-polarised, 7 steps): 55 s on 16 vCPUs (Intel Xeon).", "Our DFT code, PBEsol+U single point with band energies, 3 runs (44 atoms, 72 k-points, spin-polarised): from 49 s (bands at 15 k-points) to 1.8 min (bands at 79 k-points) on 16 vCPUs (Intel Xeon), summing to 3.7 min.", "Our DFT code, PBEsol+U DFPT Γ-point phonons, permittivity and Born charges with their ground state (44 atoms, 30 k-points, 48-point k-mesh for the field's response in a reduced basis, spin-polarised): 4.2 h on 16 vCPUs (Intel Xeon).", "Together these used 222 vCPU-hours."]}}